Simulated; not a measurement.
{"formula": "MoPd2Au", "space_group": "P4/mmm", "property": "plasma frequency and Fermi velocity", "method": {"name": "r²SCAN", "program": "The DFT code and BoltzTraP2 26.3.1", "known_error": "In our tests on 28 metals, its plasma frequencies missed the measured ones by 13% in the median and were mostly too high, most of all in the magnets Fe and FeSn, at 1.7 and 2.6 times the measured."}, "notes": ["BoltzTraP2 interpolated the bands from 702 irreducible k-points. The sums over the Fermi surface are at 300 K, without spin–orbit coupling. The plasma frequency is Drude's, unscreened. All electrons are taken to have one mean free path λ, which isn't calculated. Correlations that make electrons heavier are left out."], "values": {"plasma_frequency_eV": 6.39, "rms_fermi_velocity_1e5_m_per_s": 6.67, "resistivity_times_mean_free_path_1e-16_ohm_m2": 8.79, "lowest_plasma_frequency_eV": 5.02, "highest_plasma_frequency_eV": 6.97, "resistivity_times_mean_free_path_along_best_axis_1e-16_ohm_m2": 7.41, "resistivity_times_mean_free_path_along_worst_axis_1e-16_ohm_m2": 14.0}, "structure": {"cell": {"a": 2.769, "c": 8.123}, "sites": [["Mo", "1a", 0, 0, 0], ["Pd", "2h", 0.5, 0.5, 0.2358], ["Au", "1b", 0, 0, 0.5]], "relaxed_in": "r²SCAN", "starting_structure": "a calculated one from the Open Quantum Materials Database"}, "ground_state": {"method": "r²SCAN", "program": "dft", "energy_above_hull_meV_per_atom": 0, "magnetic_order": "none"}, "notes_on_the_results": {"notes": ["The plasma frequency is 6.97 eV in the ab plane and 5.02 along c, with a root mean square of 6.39. On their own k-mesh, these sums have 0.55 states per eV and atom at the Fermi level.", "The resistivity times λ is 7.41 × 10⁻¹⁶ Ω m² in the ab plane and 14.0 along c, with a harmonic mean of 8.79."]}, "run_times": {"this_property": ["r²SCAN single point with band energies, 5 runs (4 atoms, 726 k-points): from 13 s (bands at 126 k-points) to 17 s (bands at 702 k-points) on 4 vCPUs (AMD EPYC), summing to 74 s.", "BoltzTraP2, band interpolation and Boltzmann transport, 3 runs (4 atoms, 8 bands): from 15 s (300 irreducible k-points) to 19 s (702 irreducible k-points) on 4 vCPUs (AMD EPYC), summing to 51 s.", "Together these used 8.3 vCPU-minutes."]}}